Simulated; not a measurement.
{"formula": "FeCr2TiO6", "space_group": "P1", "property": "dielectric response", "method": {"name": "r²SCAN+U (U = 2.5 eV on Fe, 1 eV on Cr and 1.4 eV on Ti) finite displacements for the vibrations and the Born charges, by forces and Berry phases, and HSE06 perturbation theory for the electronic permittivity, at 0 K, in its magnetic order", "program": "dft", "known_error": "In our tests of this method on magnetic insulators in which HSE06 gave a value, most of them with a U, the electronic permittivity was typically 5% from the measured one (12 crystals, whose mean errors reached 10%), and the static one typically 7% (15, many measured at room temperature, whose mean errors reached 21%)."}, "notes": ["Perturbation theory here doesn't take r²SCAN with spin, so the electronic permittivity is HSE06's, on the same structure.", "The indices and the reflectance, at normal incidence, hold well below the gap and above the vibrations, and the polarisability is by Clausius and Mossotti's relation. A single permittivity is a mean over directions, and the single index and the reflectance follow from the mean electronic permittivity. The principal indices are listed lowest first, and the birefringence is their spread.", "Tensors have x along a and y in the plane of a and b, and a Born tensor is that of the atom at its site's listed position, with a row for each direction of the field. An element's sites are numbered in the structure's order.", "The listed frequencies are harmonic, at Γ and transverse, with each degenerate set given once. Stability away from Γ wasn't calculated.", "The static permittivity is for a cell that keeps its shape, so it leaves out any part from a piezoelectric strain.", "The remaining notes are on the crystal's structure and ground state.", "In our tests on oxides, the gap in r²SCAN with a U missed measured ones by 0.5 eV on average, and was about as often too wide as too narrow.", "r²SCAN+U can choose the wrong magnetic order, or give one to a crystal that really has none.", "With a U, an order of the d orbitals can distort a crystal far more than it really does."], "caution": "The crystal's structure or ground state is in some doubt; see the notes after the results.", "values": {"static_permittivity": 15.6, "electronic_permittivity": 5.39, "ionic_permittivity": 10.2, "refractive_index": 2.32, "principal_refractive_indices": [2.294, 2.318, 2.355], "birefringence": 0.061, "reflectance_below_the_gap": 0.158, "electronic_polarisability_Å3_per_formula_unit": 14.4, "static_permittivity_tensor": [[15.5, -0.4, 0.4], [-0.4, 14.2, 0.3], [0.4, 0.3, 17.0]], "electronic_permittivity_tensor": [[5.5, 0.01, -0.1], [0.01, 5.36, 0.04], [-0.1, 0.04, 5.32]], "born_charges_e": [{"site": "Fe", "mean": 2.53, "tensor": [[2.79, 0.16, 0.14], [-0.31, 2.23, 0.01], [0.22, 0.13, 2.56]]}, {"site": "Cr1", "mean": 3.34, "tensor": [[2.97, -0.02, -0.11], [0, 3.05, 0.01], [-0.03, -0.16, 4.01]]}, {"site": "Cr2", "mean": 3.18, "tensor": [[3.46, -0.08, 0.04], [0.16, 3.4, -0.04], [-0.06, 0.06, 2.68]]}, {"site": "Ti", "mean": 5.22, "tensor": [[5.59, -0.11, 0.03], [0.09, 5.44, 0.11], [-0.08, 0.08, 4.65]]}, {"site": "O1", "mean": -2.29, "tensor": [[-2.82, 0.46, -0.21], [0.4, -1.72, 0.52], [-0.2, 0.54, -2.32]]}, {"site": "O2", "mean": -2.47, "tensor": [[-2.59, 0.35, 0.16], [0.41, -2.55, 0.96], [0.08, 1.16, -2.26]]}, {"site": "O3", "mean": -2.25, "tensor": [[-2.31, -0.62, 0.53], [-0.63, -2.03, -0.18], [0.57, -0.24, -2.41]]}, {"site": "O4", "mean": -2.45, "tensor": [[-2.19, -0.25, -0.92], [-0.2, -2.95, -0.38], [-1.09, -0.55, -2.21]]}, {"site": "O5", "mean": -2.36, "tensor": [[-1.88, 0.25, -0.48], [0.26, -2.77, -0.4], [-0.53, -0.39, -2.42]]}, {"site": "O6", "mean": -2.46, "tensor": [[-3.02, -0.16, 0.82], [-0.17, -2.09, -0.62], [1.12, -0.63, -2.28]]}], "infrared_active_frequencies_cm-1": [172, 214, 229, 250, 267, 276, 305, 308, 345, 351, 356, 400, 403, 407, 422, 449, 460, 474, 481, 486, 507, 554, 562, 588, 593, 634, 676], "permittivity_that_each_adds": [0.6, 0.59, 0.22, 0.77, 0.22, 0.26, 0.06, 0.1, 0.32, 0.68, 0.55, 0.11, 0.24, 0.16, 0.27, 0.78, 0.81, 0.6, 0.63, 0.71, 0.43, 0.48, 0.53, 0.0, 0.01, 0.05, 0.01], "other_optical_frequencies_cm-1": [], "highest_polar_longitudinal_frequency_cm-1": 754}, "structure": {"cell": {"a": 5.038, "b": 5.055, "c": 5.404, "alpha": 62.57, "beta": 62.73, "gamma": 60.21}, "sites": [["Fe", "1a", 0, 0, 0], ["Cr", "1a", 0.2956, 0.2964, 0.1195], ["Cr", "1a", 0.7942, 0.7945, 0.6225], ["Ti", "1a", 0.4947, 0.4991, 0.5145], ["O", "1a", 0.0928, 0.4162, 0.8236], ["O", "1a", 0.2013, 0.8897, 0.3395], ["O", "1a", 0.417, 0.6742, 0.8289], ["O", "1a", 0.5688, 0.2026, 0.3475], ["O", "1a", 0.678, 0.0886, 0.829], ["O", "1a", 0.8884, 0.5675, 0.3465]], "relaxed_in": "r²SCAN+U (U = 2.5 eV on Fe, 1 eV on Cr and 1.4 eV on Ti)", "starting_structure": "a calculated one from the Alexandria database"}, "ground_state": {"method": "r²SCAN+U", "program": "dft", "energy_above_hull_meV_per_atom": 48, "magnetic_order": "ferrimagnetic"}, "notes_on_the_results": {"notes": ["Of the 10.2 that the ions add to the mean permittivity, 0.81 comes from the vibration at 460 cm⁻¹ (kinetic energy 84% O). The lowest vibration that adds 0.1 or more is at 172 cm⁻¹ (70% Fe, 14% Cr and 11% O), and adds 0.60. The polar vibrations' mean frequency, weighted by what each adds and taken over inverse squares, is 325 cm⁻¹.", "The lowest optical vibration's kinetic energy is 70% Fe, 14% Cr and 11% O, and the highest one's 99% O.", "For comparison, the crystal was relaxed again and calculated wholly in PBEsol, with a U of 2.8 eV on Cr and 3.5 eV on Fe. Its volume there is 1.1% smaller. Its gap on the k-mesh is then 1.40 eV. That gives a mean electronic permittivity of 7.03 and a static one of 19.0, with the lowest vibration at 159 cm⁻¹. That relaxation, and any run in PBEsol with phonons or Berry phases, count in this record's times, but not in its values.", "The remaining notes are on the crystal's structure and ground state.", "The crystal's structure is within 0.1 Å of space group R3.", "The crystal's relaxation began in space group R3 with 10 atoms in the primitive cell, and didn't keep that symmetry."]}, "run_times": {"this_property": ["r²SCAN+U finite-difference Γ-point phonons with their ground state (10 atoms, 168 k-points, spin-polarised): 48 min on 16 vCPUs (Intel Xeon).", "r²SCAN+U single point with Berry-phase polarisation, 61 runs (10 atoms, 6×6×6 k-mesh, spin-polarised): 11 to 63 s each on 16 vCPUs, summing to 34 min.", "HSE06 single point (10 atoms, 48 k-points, spin-polarised): 13 min on 16 vCPUs (Intel Xeon).", "HSE06 DFPT permittivity and Born charges with their ground state (10 atoms, 48 k-points, 192-point k-mesh for the field's response in a reduced basis, 384-point k-mesh for the sum of the electric susceptibility, 3×3×3 k-mesh for the exact exchange in that response, spin-polarised): 2.2 h on 16 vCPUs (Intel Xeon).", "PBEsol+U single point, 4 runs (10 atoms, spin-polarised): from 12 s (60 k-points, light settings) to 33 s (108 k-points) on 4 vCPUs (Intel Xeon), summing to 86 s.", "PBEsol+U search for the lowest filling of the orbitals, 2 runs (10 atoms, 3×3×3 k-mesh, spin-polarised, light settings): 20 s to 1.9 min each on 4 vCPUs (Intel Xeon).", "PBEsol+U relaxation, 2 runs (10 atoms, spin-polarised): 40 s (108 k-points, 10 steps) and 66 s (448 k-points, 2 steps) on 16 vCPUs (Intel Xeon).", "PBEsol+U single point with band energies, 3 runs (10 atoms, 448 k-points, spin-polarised): from 10 s (bands at 15 k-points) to 36 s (bands at 263 k-points) on 16 vCPUs, summing to 57 s.", "PBEsol+U DFPT Γ-point phonons, permittivity and Born charges with their ground state (10 atoms, 6×6×6 k-mesh, 6×6×6 k-mesh for the field's response in a reduced basis, 8×8×8 k-mesh for the sum of the electric susceptibility, spin-polarised): 25 min on 16 vCPUs (Intel Xeon).", "Together these used 68 vCPU-hours."]}}